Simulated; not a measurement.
{"material": "amorphous SiO₂/largely crystalline HfO₂ with an oxide layer of 75% Al and 25% B", "family": "dipole layers between amorphous silica and largely crystalline hafnia", "design": {"dopant": "Al", "codopant": "B", "share": 25}, "added_cations_1e14_per_cm2": {"Al": 5.44, "B": 1.81}, "method": "Learned potentials made this structure. NEP89 quenched the two films, and PET-MAD relaxed them, and then, with every mass set to 25 u, melted the middle of the stack at 5000 K, held it at 3200 K for 4.5 ps, cooled it to 1400 K in 9 ps and then to 100 K, and relaxed it. r²SCAN at 500 eV (PAW, Γ point, dipole correction) then relaxed it for up to 12 steps, towards 0.12 eV/Å. Atoms tagged 0 stayed where the potentials put them, and those tagged 2 moved as one body. The undoped stacks' and crystalline oxides' values were calculated beforehand in the DFT code, with the same PAW files. A threshold shift is the vacuum step of a blank, which is the same stack with a layer of HfO₂, less this stack's.", "check_against_measurements": "This method missed its check: for six elements, differences between mean shifts were 0.32 V off, where 0.25 was allowed and predicting no change gives 0.44. That supports a large change's direction, and not its size. The other quantities are unchecked. Measured with Al alone, in other stacks: +40 mV for each 10¹⁴/cm² (Suarez-Segovia et al., IEEE Electron Device Letters), and +0.12 V for 0.56 nm of its oxide (Zheng et al., IEEE Transactions on Electron Devices, 2022). No measured shift was compared for B.", "limits": "There is no silicon channel, gate metal or fixed charge, and the layer was put at the interface by hand. The potentials have no explicit long-range electrostatics. PET-MAD's energies favour large dipoles more than r²SCAN's do, so it probably exaggerates differences between layers. The slab's free faces can set its gap. The melt's height is fixed by an assumed volume for each oxide, which the added thickness mostly repeats.", "note": "This is one small glass. Its step scatters from glass to glass by 0.6 to 1.2 V, depending on the layer, so only the mean of many is a prediction. A state's shares are as the DFT code divides it among the atoms, and another division would give other shares.", "zero_of_the_shifts": "The blank only adds HfO₂ to HfO₂, which should shift nothing, yet its vacuum step lies 0.26 ± 0.05 V from that of the stack with no layer, for an unknown cause. So the zero of these shifts is unsure by about that much, and those from the blank were mostly more negative than the measured ones.", "threshold_shift_of_all_cells_V": {"mean": 0.13, "standard_error": 0.077, "cells": 128, "mean_from_the_stack_with_no_layer": 0.394}, "r2SCAN": {"vacuum_step_hafnia_less_silica_eV": -0.117, "slab_gap_eV": 4.016, "highest_filled_state_shares": {"Si": 0.0, "O": 0.96, "Hf": 0.04, "Al": 0.0, "B": 0.0}, "lowest_empty_state_shares": {"Si": 0.35, "O": 0.63, "Hf": 0.01, "Al": 0.01, "B": 0.0}, "threshold_shift_V": -1.509, "largest_force_left_eV_per_angstrom": 0.092, "dopants": {"Al": {"effective_coordination_number": 4.24, "oxygen_bond_angstrom": 1.795, "share_of_its_oxygens_on_Si": 0.38, "share_of_its_oxygens_on_Hf": 0.71}, "B": {"effective_coordination_number": 2.97, "oxygen_bond_angstrom": 1.371, "share_of_its_oxygens_on_Si": 0.17, "share_of_its_oxygens_on_Hf": 0.83}}, "Si_O_Si_bridges": 39, "oxygens_on_one_Si": 17, "O_O_bonds": 0}, "structure_from_the_learned_potentials": {"cell_angstrom": [10.5, 10.5, 29.0], "elements": "Si Si O O Si O O Si O Si Si Si O O O O Si Si O O O O Si O O O O O Si O Si O O O O O Si O Si O Si O O O O O O O O O Si O Si Si Si Si O Si O O O O O Si Si O O O O O O Si O O O O O O Hf O O O O O Hf O O Hf O Hf O O Hf O O O Hf Hf O Hf Hf O O Hf O O O O Hf Hf O Hf Hf Hf O O O O Hf O O O O O O O Hf O Hf Hf O O Hf O O O O Hf Hf Hf O Hf O O O O O O O O Al O B O O Al O Al O B O Al Al Al", "tags": "10011110111001011101001010100101101010011100011111101000111000010011101011221221211222222111112112122221121222212121111222111111212221212121112211111111111111111111", "positions_angstrom": [[8.585, 7.349, 14.248], [10.06, 7.42, 6.525], [2.42, 7.739, 7.663], [3.671, 8.082, 9.973], [1.501, 1.752, 12.024], [0.708, 3.638, 9.556], [6.297, 8.301, 10.706], [6.4, 3.985, 7.071], [9.089, 1.007, 13.925], [5.564, 3.173, 13.881], [10.139, 10.439, 13.419], [7.18, 6.887, 6.218], [9.618, 8.591, 7.576], [5.252, 4.25, 12.7], [2.889, 2.609, 8.587], [0.448, 9.452, 9.952], [0.022, 4.055, 10.949], [7.877, 3.544, 9.695], [6.654, 5.325, 6.128], [0.644, 5.299, 11.733], [2.307, 5.9, 5.867], [6.117, 7.909, 5.488], [5.604, 4.527, 11.14], [0.992, 3.598, 7.061], [4.288, 4.465, 10.177], [8.722, 7.001, 5.659], [8.811, 7.622, 10.552], [6.251, 1.048, 8.635], [8.091, 9.01, 7.941], [7.764, 2.634, 17.349], [3.432, 8.661, 8.513], [2.058, 1.024, 10.681], [2.561, 2.604, 12.879], [0.709, 1.144, 8.509], [6.541, 3.317, 10.589], [4.889, 4.062, 7.641], [7.359, 7.21, 11.3], [2.571, 5.163, 8.342], [4.986, 8.916, 6.113], [9.483, 9.622, 12.124], [1.524, 0.121, 9.451], [6.84, 0.461, 11.32], [0.806, 8.001, 5.621], [0.138, 6.085, 7.286], [6.625, 2.439, 6.49], [4.901, 0.381, 16.62], [8.402, 1.984, 9.591], [7.688, 7.384, 12.867], [0.177, 2.68, 11.815], [6.643, 5.791, 10.971], [4.716, 8.338, 11.173], [2.778, 10.134, 8.506], [9.501, 9.096, 10.606], [1.266, 2.675, 8.396], [3.678, 4.028, 8.707], [6.469, 0.862, 7.01], [5.541, 1.694, 13.334], [0.294, 4.522, 15.776], [8.982, 4.377, 10.519], [7.447, 4.266, 8.27], [7.717, 10.283, 6.954], [4.834, 8.659, 7.719], [3.55, 8.438, 5.426], [7.316, 0.8, 9.867], [1.484, 5.181, 7.116], [7.299, 7.582, 7.704], [4.571, 7.124, 12.212], [8.289, 9.83, 9.459], [1.204, 3.331, 16.416], [5.354, 0.035, 6.085], [4.411, 9.739, 11.9], [2.321, 7.546, 6.048], [10.397, 9.548, 18.971], [2.496, 1.128, 15.558], [3.556, 4.301, 23.523], [6.002, 7.795, 23.57], [10.271, 2.492, 18.902], [6.322, 6.044, 21.758], [7.438, 0.796, 22.038], [2.276, 7.551, 19.914], [3.601, 6.04, 21.562], [1.042, 0.507, 12.913], [4.876, 4.804, 19.616], [8.855, 9.543, 21.561], [7.439, 4.295, 22.044], [8.809, 7.796, 23.519], [3.555, 0.796, 23.513], [2.19, 7.793, 22.04], [5.997, 0.791, 23.563], [9.991, 9.511, 16.724], [3.218, 2.492, 17.801], [1.592, 10.242, 17.383], [1.94, 9.443, 19.277], [5.668, 8.312, 17.116], [8.803, 0.798, 23.515], [3.598, 9.07, 18.016], [4.35, 7.728, 14.068], [10.103, 6.043, 23.147], [3.084, 8.917, 15.267], [2.19, 4.295, 22.044], [4.855, 9.541, 23.142], [6.32, 2.546, 21.756], [1.075, 9.544, 21.76], [6.621, 9.65, 15.961], [6.793, 3.677, 14.848], [6.001, 4.29, 23.574], [9.385, 7.614, 17.643], [8.849, 2.549, 21.562], [4.852, 6.042, 23.15], [2.187, 0.795, 22.043], [3.6, 2.551, 21.564], [6.502, 5.855, 19.076], [7.442, 7.793, 22.044], [1.242, 1.79, 17.807], [1.071, 6.043, 21.753], [10.062, 1.089, 16.563], [4.64, 7.057, 18.82], [8.088, 9.872, 17.482], [8.348, 2.552, 19.268], [8.807, 4.301, 23.52], [3.603, 9.541, 21.558], [1.07, 2.544, 21.753], [2.215, 0.868, 19.788], [7.384, 7.701, 19.825], [2.469, 4.466, 19.893], [7.606, 4.339, 19.872], [2.541, 2.869, 14.839], [6.46, 5.164, 17.289], [10.102, 9.543, 23.149], [3.958, 3.0, 19.552], [0.752, 7.791, 23.57], [0.746, 0.795, 23.572], [4.852, 2.544, 23.149], [5.187, 6.28, 14.961], [0.75, 4.291, 23.57], [8.027, 6.21, 15.179], [3.559, 7.794, 23.512], [8.457, 9.34, 19.402], [10.101, 2.544, 23.147], [8.677, 2.146, 15.539], [0.033, 5.602, 16.929], [5.69, 2.221, 16.853], [6.326, 9.542, 21.75], [8.849, 6.046, 21.562], [7.782, 0.696, 19.894], [10.162, 7.049, 13.899], [5.77, 9.353, 14.092], [4.464, 3.221, 15.172], [0.255, 9.55, 14.672], [1.339, 4.827, 14.531], [3.416, 6.039, 19.784], [8.398, 8.758, 15.13], [10.365, 6.946, 17.036], [9.491, 3.891, 15.138], [6.945, 1.095, 15.602], [0.973, 6.032, 13.251], [5.681, 2.287, 18.809], [1.476, 8.27, 14.827], [0.812, 7.785, 16.41], [4.638, 8.163, 17.995], [2.239, 7.216, 13.645], [3.233, 10.23, 16.46], [5.721, 0.114, 12.678], [6.59, 5.391, 15.571]]}, "structure_after_r2SCAN": {"cell_angstrom": [10.5, 10.5, 29.0], "elements": "Si Si O O Si O O Si O Si Si Si O O O O Si Si O O O O Si O O O O O Si O Si O O O O O Si O Si O Si O O O O O O O O O Si O Si Si Si Si O Si O O O O O Si Si O O O O O O Si O O O O O O Hf O O O O O Hf O O Hf O Hf O O Hf O O O Hf Hf O Hf Hf O O Hf O O O O Hf Hf O Hf Hf Hf O O O O Hf O O O O O O O Hf O Hf Hf O O Hf O O O O Hf Hf Hf O Hf O O O O O O O O Al O B O O Al O Al O B O Al Al Al", "tags": "10011110111001011101001010100101101010011100011111101000111000010011101011221221211222222111112112122221121222212121111222111111212221212121112211111111111111111111", "positions_angstrom": [[8.4, 7.236, 14.201], [10.06, 7.42, 6.525], [2.42, 7.739, 7.663], [3.619, 7.977, 9.924], [1.401, 1.663, 12.046], [0.681, 3.628, 9.546], [6.216, 8.225, 10.646], [6.4, 3.985, 7.071], [8.96, 0.91, 13.827], [5.328, 3.06, 13.807], [10.018, 10.327, 13.366], [7.18, 6.887, 6.218], [9.618, 8.591, 7.576], [5.11, 4.182, 12.651], [2.889, 2.609, 8.587], [0.413, 9.441, 9.933], [-0.049, 3.953, 10.939], [7.827, 3.508, 9.693], [6.654, 5.325, 6.128], [0.565, 5.166, 11.758], [2.307, 5.9, 5.867], [6.117, 7.909, 5.488], [5.546, 4.483, 11.126], [0.992, 3.598, 7.061], [4.242, 4.465, 10.166], [8.722, 7.001, 5.659], [8.755, 7.561, 10.453], [6.251, 1.048, 8.635], [8.091, 9.01, 7.941], [7.418, 2.417, 17.224], [3.432, 8.661, 8.513], [2.042, 1.005, 10.697], [2.346, 2.559, 12.981], [0.709, 1.144, 8.509], [6.475, 3.27, 10.558], [4.889, 4.062, 7.641], [7.303, 7.16, 11.219], [2.571, 5.163, 8.342], [4.986, 8.916, 6.113], [9.374, 9.512, 12.072], [1.512, 0.112, 9.458], [6.79, 0.396, 11.327], [0.806, 8.001, 5.621], [0.138, 6.085, 7.286], [6.625, 2.439, 6.49], [4.631, 0.2, 16.554], [8.369, 1.953, 9.609], [7.611, 7.341, 12.778], [0.059, 2.541, 11.739], [6.592, 5.728, 10.941], [4.638, 8.281, 11.134], [2.778, 10.134, 8.506], [9.464, 9.029, 10.557], [1.266, 2.675, 8.396], [3.678, 4.028, 8.707], [6.469, 0.862, 7.01], [5.286, 1.611, 13.201], [-0.022, 4.349, 15.78], [8.925, 4.33, 10.521], [7.447, 4.266, 8.27], [7.717, 10.283, 6.954], [4.834, 8.659, 7.719], [3.55, 8.438, 5.426], [7.277, 0.776, 9.892], [1.484, 5.181, 7.116], [7.299, 7.582, 7.704], [4.443, 7.103, 12.196], [8.259, 9.806, 9.451], [0.818, 3.123, 16.44], [5.354, 0.035, 6.085], [4.318, 9.738, 11.702], [2.321, 7.546, 6.048], [10.024, 9.409, 18.836], [2.28, 0.912, 15.375], [3.026, 4.043, 23.363], [5.471, 7.538, 23.41], [9.761, 2.275, 18.857], [5.791, 5.786, 21.598], [6.908, 0.538, 21.878], [1.805, 7.3, 19.731], [3.07, 5.783, 21.402], [0.927, 0.362, 12.84], [4.396, 4.584, 19.428], [8.324, 9.285, 21.402], [6.908, 4.037, 21.884], [8.278, 7.538, 23.359], [3.025, 0.539, 23.354], [1.659, 7.535, 21.88], [5.466, 0.533, 23.403], [9.657, 9.356, 16.633], [2.81, 2.255, 17.655], [1.266, 10.093, 17.272], [1.572, 9.223, 19.152], [5.276, 8.117, 16.974], [8.272, 0.54, 23.355], [3.278, 8.944, 17.972], [4.095, 7.566, 14.069], [9.572, 5.786, 22.987], [2.807, 8.714, 15.282], [1.659, 4.037, 21.884], [4.324, 9.284, 22.982], [5.79, 2.288, 21.596], [0.544, 9.286, 21.6], [6.297, 9.493, 15.895], [6.589, 3.529, 14.744], [5.47, 4.033, 23.414], [9.009, 7.444, 17.616], [8.318, 2.291, 21.402], [4.322, 5.784, 22.99], [1.656, 0.538, 21.883], [3.069, 2.294, 21.404], [6.054, 5.644, 18.961], [6.911, 7.535, 21.884], [0.765, 1.587, 17.839], [0.54, 5.785, 21.593], [9.706, 0.916, 16.497], [4.204, 6.845, 18.668], [7.726, 9.703, 17.373], [7.831, 2.298, 19.194], [8.276, 4.043, 23.36], [3.072, 9.283, 21.398], [0.539, 2.286, 21.593], [1.747, 0.68, 19.666], [6.912, 7.481, 19.672], [2.002, 4.194, 19.715], [7.094, 4.095, 19.748], [2.303, 2.719, 14.965], [6.152, 4.957, 17.175], [9.571, 9.285, 22.989], [3.524, 2.764, 19.41], [0.221, 7.534, 23.41], [0.215, 0.538, 23.412], [4.321, 2.286, 22.989], [4.944, 6.086, 14.88], [0.219, 4.034, 23.41], [7.777, 6.08, 15.067], [3.028, 7.537, 23.352], [8.073, 9.075, 19.265], [9.57, 2.286, 22.987], [8.371, 1.995, 15.422], [-0.329, 5.432, 16.919], [5.418, 2.045, 16.744], [5.795, 9.284, 21.59], [8.318, 5.788, 21.402], [7.301, 0.411, 19.748], [9.996, 6.922, 13.919], [5.508, 9.21, 13.994], [4.262, 3.075, 15.129], [0.056, 9.413, 14.617], [1.09, 4.691, 14.614], [2.945, 5.789, 19.613], [8.177, 8.63, 15.075], [10.006, 6.778, 17.027], [9.206, 3.744, 15.062], [6.656, 0.912, 15.422], [0.789, 5.854, 13.297], [5.312, 2.117, 18.695], [1.201, 8.066, 14.822], [0.466, 7.618, 16.405], [4.261, 7.976, 17.88], [2.045, 7.035, 13.646], [2.931, 10.088, 16.408], [5.57, 0.025, 12.619], [6.36, 5.234, 15.481]]}, "run_times": ["melt and quench of 2 cells with the learned potential PET-MAD, 64 runs (164 atoms): 2,180 to 7,327 s each on 4 vCPUs (AMD EPYC, Intel Xeon).", "r²SCAN relaxation, 128 runs (164 atoms): 112 to 1,046 s each on 16 vCPUs (AMD EPYC, Intel Xeon).", "HSE06 single point, 4 runs (164 atoms): 366 to 703 s each on 16 vCPUs (AMD EPYC)."]}